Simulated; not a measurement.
{"formula": "BaCaLaSbO6", "space_group": "P-1", "property": "electric field gradients and quadrupole couplings", "method": {"name": "r²SCAN", "program": "dft", "known_error": "In our tests on 74 crystals, 83 quadrupole couplings of various elements lay typically 10% from the measured ones, and within 25% four times in five, though small ones can be far off."}, "notes": ["The gradients are for atoms at rest. Vzz is the tensor's principal value of largest size. A coupling is the size of eQVzz/h, for the isotope's tabulated quadrupole moment Q (Stone, IAEA, INDC(NDS)-0833, 2021). A site's number counts its element's sites in the structure's order.", "Spin–orbit coupling is left out, which can move the gradients at and beside Sb. In our tests it moved some heavy elements' by next to nothing, and Bi's in Bi₂Se₃ by over half.", "The remaining notes are on the crystal's structure and ground state.", "The gap in r²SCAN is typically 20 to 30% too narrow, by our tests."], "values": {"sites": {"Ba": {"Vzz_1e21_V_per_m2": 7.8, "asymmetry": 0.76, "isotope": "137Ba", "quadrupole_coupling_size_MHz": 44.5, "highest_NQR_line_MHz": 24.3}, "Ca": {"Vzz_1e21_V_per_m2": -4.49, "asymmetry": 0.23, "isotope": "43Ca", "quadrupole_coupling_size_MHz": 4.43, "highest_NQR_line_MHz": 0.944}, "La1": {"Vzz_1e21_V_per_m2": -8.23, "asymmetry": 0.35, "isotope": "139La", "quadrupole_coupling_size_MHz": 41.0, "highest_NQR_line_MHz": 8.68}, "La2": {"Vzz_1e21_V_per_m2": -8.86, "asymmetry": 0.33, "isotope": "139La", "quadrupole_coupling_size_MHz": 44.1, "highest_NQR_line_MHz": 9.35}, "Sb1": {"Vzz_1e21_V_per_m2": -4.54, "asymmetry": 0.39, "Vzz_axis": "towards a neighbouring O", "isotope": "121Sb", "quadrupole_coupling_size_MHz": 59.6, "highest_NQR_line_MHz": 17.4}, "Sb2": {"Vzz_1e21_V_per_m2": -4.1, "asymmetry": 0.4, "Vzz_axis": "at 13° to its shortest bond (to O)", "isotope": "121Sb", "quadrupole_coupling_size_MHz": 53.8, "highest_NQR_line_MHz": 15.7}, "O1": {"Vzz_1e21_V_per_m2": 6.83, "asymmetry": 0.12, "isotope": "17O", "quadrupole_coupling_size_MHz": 4.23, "highest_NQR_line_MHz": 1.26}, "O2": {"Vzz_1e21_V_per_m2": 7.05, "asymmetry": 0.29, "isotope": "17O", "quadrupole_coupling_size_MHz": 4.36, "highest_NQR_line_MHz": 1.29}, "O3": {"Vzz_1e21_V_per_m2": 6.86, "asymmetry": 0.24, "isotope": "17O", "quadrupole_coupling_size_MHz": 4.25, "highest_NQR_line_MHz": 1.26}, "O4": {"Vzz_1e21_V_per_m2": 7.22, "asymmetry": 0.07, "isotope": "17O", "quadrupole_coupling_size_MHz": 4.47, "highest_NQR_line_MHz": 1.34}, "O5": {"Vzz_1e21_V_per_m2": 7.03, "asymmetry": 0.15, "isotope": "17O", "quadrupole_coupling_size_MHz": 4.35, "highest_NQR_line_MHz": 1.3}, "O6": {"Vzz_1e21_V_per_m2": 6.92, "asymmetry": 0.17, "isotope": "17O", "quadrupole_coupling_size_MHz": 4.28, "highest_NQR_line_MHz": 1.28}}}, "structure": {"cell": {"a": 5.957, "b": 5.987, "c": 8.541, "alpha": 90.33, "beta": 90.42, "gamma": 90.24}, "sites": [["Ba", "2i", 0.0082, 0.5271, 0.75], ["Ca", "2i", 0.4984, 0.9698, 0.2452], ["La", "1a", 0, 0, 0], ["La", "1h", 0.5, 0.5, 0.5], ["Sb", "1b", 0, 0, 0.5], ["Sb", "1e", 0.5, 0.5, 0], ["O", "2i", 0.1009, 0.9871, 0.2741], ["O", "2i", 0.1787, 0.2767, 0.5256], ["O", "2i", 0.2218, 0.3202, 0.9846], ["O", "2i", 0.2752, 0.8256, 0.5644], ["O", "2i", 0.3323, 0.7823, 0.9431], ["O", "2i", 0.4473, 0.5695, 0.2269]], "relaxed_in": "r²SCAN", "starting_structure": "a calculated one from the Alexandria database"}, "ground_state": {"method": "r²SCAN", "program": "dft", "energy_above_hull_meV_per_atom": 75, "magnetic_order": "none"}, "notes_on_the_results": {"notes": ["By Löwdin's projections, Sb1's p orbital along the axis of Vzz holds 0.60 electrons, and the two across it 0.60 each on average; Sb2's p orbital along the axis of Vzz holds 0.60 electrons, and the two across it 0.60 each on average. These counts move charge from anions to cations, so they compare only between sites with like neighbours, and to about 0.03 electron. In our tests an imbalance of under 0.2 electron followed the gradient poorly."]}, "run_times": {"this_property": ["r²SCAN single point with electric field gradients (20 atoms, 140 k-points): 15 s on 16 vCPUs (AMD EPYC).", "r²SCAN single point (20 atoms, 140 k-points): 20 s on 16 vCPUs (AMD EPYC).", "Together these used 9.3 vCPU-minutes."]}}